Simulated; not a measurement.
{"formula": "Mg", "space_group": "P6_3/mmc", "property": "the optical frequencies, with the atoms that move in each", "method": {"name": "lattice dynamics at Γ, starting from the crystal as relaxed in MS2", "program": "VASP 6.6.1", "run_in": "MS2", "as_run": ["VASP calculated the vibrations at Γ from displacements in MS2, for the relaxed crystal."], "in_general": "The harmonic frequencies at the zone centre of the primitive cell are calculated in the ground state's own method and magnetic order, for a metal or an insulator. They leave out the longitudinal shift, anharmonicity and the rest of the zone, so they can't show that a crystal is stable. Against 15 or more crystals' measurements, r²SCAN's and HSE06's highest frequency was typically 2 or 3% off, more if soft. Our DFT code gives the force constants, or VASP the forces on displaced atoms, from which our own scripts take them. The scripts impose the crystal's symmetry and the acoustic sum rule, and find the modes."}, "notes": ["VASP calculated the vibrations at Γ from displacements in MS2, for the relaxed crystal."], "values": {"lowest_optical_vibration_at_Γ_in_cm⁻¹": 130, "highest_vibration_at_Γ_without_the_longitudinal_shift_in_cm⁻¹": 238}, "structure": {"cell": {"a": 3.153, "c": 5.228}, "sites": [["Mg", "2c", "1/3", "2/3", 0.25]], "relaxed_in": "MS2", "starting_structure": "a measured one from the Crystallography Open Database"}, "notes_on_the_results": {"notes": ["Optical vibrations at Γ in cm⁻¹: 130 (×2), 238.", "The root mean square of all the frequencies at Γ, with the three acoustic ones as zero, is 122 cm⁻¹."]}, "run_times": {"this_calculation": ["VASP, MS2 forces in one displaced cell for Γ phonons, 2 runs (2 atoms, 5,733 k-points): 37 to 83 s each on 16 vCPUs (Intel Xeon)."]}}